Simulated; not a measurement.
{"formula": "Eu(NH3)2Cl2", "space_group": "C2/m", "property": "relaxed structure and formation energy", "method": {"name": "r²SCAN+rVV10", "program": "dft", "known_error": "On molecular and organic crystals with hydrogen in our tests, none with a Hubbard U, it put 14 formation energies 0.1 eV per atom below their measured enthalpies, and made volumes 5% too small, on average. Its competing phases and elements may have used any of our builds. Put on one zero, their energies agreed within 0.13 meV per atom in nine of ten, but about one magnetic run in fifty ended in another state."}, "notes": ["A learned potential took the relaxation's first steps, and DFT finished it. No distortion of lower symmetry was looked for, except any that an order of spins or orbitals brings, so the crystal may be unstable against one.", "The hull is built from a list of measured and predicted phases of these elements, in the same method. Most of those were relaxed by a learned potential and then loosely by DFT, which in a few left the potential's cell as it was.", "The formation energy leaves out zero-point energy, which matters with so much hydrogen, and in our tests those of compounds rich in N–H bonds lay 0.06 to 0.19 eV per atom below their measured enthalpies.", "A label such as H1 counts that element's sites, in the structure's order.", "r²SCAN can make the volume of a compound of divalent Eu 5% too small.", "r²SCAN+rVV10 can choose the wrong magnetic order, or give one to a crystal that really has none."], "caution": "Some of these results are doubtful; see the notes after them.", "values": {"formation_energy_eV_per_atom": -1.042, "energy_above_hull_meV_per_atom": 0, "cohesive_energy_eV_per_atom": 3.64, "band_gap_eV": 0.64, "gap_is_direct": true, "least_direct_gap_eV": 0.64, "density_g_per_cm3": 2.59, "volume_Å3_per_atom": 14.99, "magnetic_order": "ferromagnetic", "kind_of_order_is_decided_in_this_method": false, "net_moment_μB_per_formula_unit": 7.0, "dimensions_of_bonding": 1, "is_polar": false, "nearest_neighbours_Å": {"N–H": 1.02, "H–Cl": 2.44, "Eu–N": 2.63}, "neighbours": {"Eu": "2 N at 2.63 Å and 4 Cl at 2.86 Å [EuN₂Cl₄ octahedron, angles 83 to 97°]", "N": "3 H at 1.02 Å and 1 Eu at 2.63 Å", "H1": "1 N at 1.02 Å, facing 1 Cl at 2.44 Å (N–H···Cl 174°)", "H2": "1 N at 1.02 Å, facing 1 Cl at 2.53 Å (N–H···Cl 159°)", "Cl": "1 H at 2.44 Å (bonded to another atom) and 2 Eu at 2.86 Å (Eu–Cl–Eu 97°)"}, "lowest_mixture_of_other_formulas": [{"formula": "NH3", "space_group": "P2_13", "share_of_atoms": 0.727, "formation_energy_eV_per_atom": -0.365, "structure_is_from": "the Materials Project"}, {"formula": "EuCl2", "space_group": "Pnma", "share_of_atoms": 0.273, "formation_energy_eV_per_atom": -2.838, "structure_is_from": "the Materials Project"}], "energy_above_that_mixture_meV_per_atom": -3}, "structure": {"cell": {"a": 12.987, "b": 4.271, "c": 5.964, "beta": 94.34}, "sites": [["Eu", "2a", 0, 0, 0], ["N", "4i", 0.1394, 0, 0.3446], ["H", "4i", 0.2119, 0, 0.2899], ["H", "8j", 0.135, 0.1886, 0.448], ["Cl", "4i", 0.3924, 0, 0.2002]], "relaxed_in": "r²SCAN+rVV10", "before_relaxation": {"source": "a guess, made by putting other elements into another crystal's structure, and relaxing or resizing it with learned potentials", "space_group": "P-1", "cell": {"a": 4.373, "b": 6.053, "c": 6.922, "alpha": 90.39, "beta": 107.69, "gamma": 90.04}, "sites": [["Eu", "1a", 0, 0, 0], ["N", "2i", 0.1292, 0.6785, 0.2685], ["H", "2i", 0.0622, 0.4233, 0.7439], ["H", "2i", 0.2036, 0.7314, 0.416], ["H", "2i", 0.3049, 0.5751, 0.2533], ["Cl", "2i", 0.4008, 0.7858, 0.7944]]}}, "notes_on_the_results": {"notes": ["The crystal's relaxation began in space group P-1 with 11 atoms in the primitive cell, and ended within 0.03 Å of the higher symmetry of space group C2/m.", "Through its 2 N and 4 Cl, Eu shares edges with 2 Eu.", "The strongest bonds, judged by their lengths, form chains, and the shortest contact between those is H–Cl at 2.44 Å. Between atoms other than H it is N–Cl at 3.46 Å.", "The formation energy is relative to distorted bcc Eu (antiferromagnetic in r²SCAN+rVV10), N₂ molecules, H₂ molecules and Cl₂ molecules.", "No other structure of this formula was found to lie lower.", "The magnetic order is undecided, since the lowest states are too close to rank with confidence.", "The gap depends on the order: in r²SCAN+rVV10 and on the same k-points, another state, with opposed spins and no net moment, has a gap that is 0.07 eV wider.", "The band gap is direct, at Γ. Both edges of the gap belong to the majority spin. The valence bands are as high at the zone-boundary point k = (1, 0, −0.5), to within 0.01 eV. r²SCAN puts europium's filled 4f states too high, so the real gap may be much wider than r²SCAN's. Here k is in the reciprocal axes of the conventional cell."]}, "run_times": {"relaxation_and_ground_state": ["The learned potential PET-OMat, first guess at the structure, which DFT may not use (11 atoms): 8 s on 4 vCPUs (AMD EPYC).", "r²SCAN+rVV10 single point, 14 runs (spin-polarised): from 7 s (11 atoms, 60 k-points) to 19 s (11 atoms, 320 k-points) on 16 vCPUs (Intel Xeon), summing to 2.6 min.", "r²SCAN+rVV10 relaxation, 5 runs (spin-polarised): from 18 s (11 atoms, 288 k-points, 2 steps) to 95 s (22 atoms, 60 k-points, 11 steps) on 16 vCPUs (Intel Xeon), summing to 3.4 min.", "r²SCAN+rVV10 single point with band energies, 2 runs (11 atoms, 288 k-points, spin-polarised): 22 s (bands at 29 k-points) and 24 s (bands at 399 k-points) on 16 vCPUs (Intel Xeon).", "Together these used 1.8 vCPU-hours."]}}